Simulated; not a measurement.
{"formula": "Tl2BaGeBr6", "space_group": "P2_1/c", "property": "electric field gradients and quadrupole couplings", "method": {"name": "r²SCAN+rVV10", "program": "dft", "known_error": "In our tests on 74 crystals, 83 quadrupole couplings of various elements lay typically 10% from the measured ones, and within 25% four times in five, though small ones can be far off."}, "notes": ["The gradients are for atoms at rest. Vzz is the tensor's principal value of largest size. A coupling is the size of eQVzz/h, for the isotope's tabulated quadrupole moment Q (Stone, IAEA, INDC(NDS)-0833, 2021). A site's number counts its element's sites in the structure's order.", "Spin–orbit coupling is left out, which can move the gradients at and beside Tl. In our tests it moved some heavy elements' by next to nothing, and Bi's in Bi₂Se₃ by over half.", "We haven't compared a gradient at Tl with measurement, so the known error doesn't cover it.", "The remaining notes are on the crystal's structure and ground state.", "Without spin–orbit coupling, the gap in r²SCAN+rVV10 of a halide of Tl or Pb is typically about 10% too narrow.", "With spin–orbit coupling a gap in r²SCAN+rVV10 is usually too narrow, so it needn't be nearer the real one than the gap without."], "structure": {"cell": {"a": 7.289, "b": 8.404, "c": 13.316, "beta": 123.16}, "sites": [["Tl", "4e", 0.3011, 0.1005, 0.7537], ["Ba", "2a", 0, 0, 0], ["Ge", "2d", 0.5, 0, 0.5], ["Br", "4e", 0.1294, 0.0425, 0.2681], ["Br", "4e", 0.2336, 0.6622, 0.0576], ["Br", "4e", 0.4227, 0.2012, 0.0651]], "relaxed_in": "r²SCAN+rVV10", "starting_structure": "a calculated one from the Alexandria database"}, "values": {"sites": {"Tl": {"Vzz_1e21_V_per_m2": -5.6, "asymmetry": 0.69}, "Ba": {"Vzz_1e21_V_per_m2": 3.2, "asymmetry": 0.66, "isotope": "137Ba", "quadrupole_coupling_size_MHz": 18.3, "highest_NQR_line_MHz": 9.76}, "Ge": {"Vzz_1e21_V_per_m2": -0.67, "asymmetry": 0.4, "isotope": "73Ge", "quadrupole_coupling_size_MHz": 3.18, "highest_NQR_line_MHz": 0.524}, "Br1": {"Vzz_1e21_V_per_m2": 12.9, "asymmetry": 0.69, "Vzz_axis": "towards a neighbouring Ge", "isotope": "79Br", "quadrupole_coupling_size_MHz": 96.4, "highest_NQR_line_MHz": 51.8}, "Br2": {"Vzz_1e21_V_per_m2": 12.9, "asymmetry": 0.25, "Vzz_axis": "towards a neighbouring Ge", "isotope": "79Br", "quadrupole_coupling_size_MHz": 96.5, "highest_NQR_line_MHz": 48.7}, "Br3": {"Vzz_1e21_V_per_m2": 16.0, "asymmetry": 0.17, "Vzz_axis": "towards a neighbouring Ge", "isotope": "79Br", "quadrupole_coupling_size_MHz": 120, "highest_NQR_line_MHz": 60.1}}}, "ground_state": {"method": "r²SCAN+rVV10", "program": "dft", "energy_above_hull_meV_per_atom": 69, "magnetic_order": "none"}, "notes_on_the_results": {"notes": ["By Löwdin's projections, Br1's p orbital along the axis of Vzz holds 1.70 electrons, and the two across it 1.83 each on average; Br2's p orbital along the axis of Vzz holds 1.70 electrons, and the two across it 1.83 each on average; Br3's p orbital along the axis of Vzz holds 1.68 electrons, and the two across it 1.85 each on average. These counts move charge from anions to cations, so they compare only between sites with like neighbours, and to about 0.03 electron. In our tests an imbalance of under 0.2 electron followed the gradient poorly."]}, "run_times": {"this_property": ["r²SCAN+rVV10 single point with electric field gradients (20 atoms, 60 k-points): 21 s on 16 vCPUs (Intel Xeon).", "r²SCAN+rVV10 single point (20 atoms, 60 k-points): 23 s on 16 vCPUs (Intel Xeon).", "Together these used 12 vCPU-minutes."]}}